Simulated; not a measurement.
{"formula": "BiTa7O19", "space_group": "P-6c2", "property": "doping limits", "method": {"name": "r²SCAN supercells of the charged native defects, at one k-point, corrected for their size, and set against HSE06's band edges", "program": "VASP 6.6.1, with our DFT code for the band edges and the permittivity, and pydefect 0.10.1 for the correction", "known_error": "Where two crystals' limits differed by 0.75 eV or more, the one with the lower value had reached the higher measured carrier density in 26 of 26 p-type pairs, mostly against three oxides, and 36 of 47 n-type ones, and in wide gaps the limits can be too hopeful by 0.7 eV or more."}, "notes": ["The limits are from vacancies of Bi, Ta and O; interstitial Bi, Ta and O; the antisites O on Ta, O on Bi, Ta on O, Ta on Bi, Bi on O and Bi on Ta. Of the sites of O, only three were calculated. Net charges are in brackets, with any spin. With its electrons paired, each is taken at its usual charges, or, if it has none, at growing charges of both signs, up to one that is too great for it, and beyond 4 only as far as its ions' full charges lead. Unpaired electrons are tried where one of those states has a level for them. A listed state needn't be the defect's stable one anywhere in the gap, and at a high charge may include carriers that the host traps beside it. The supercell has 162 atoms, and its images lie 10.8 Å apart. There, at one mean-value k-point, away from Γ, VASP relaxed 132 defect structures with PBEsol, and then, with r²SCAN, each defect's best at each charge that it held. A relaxation stops, often at its first step in the second functional, once it is predicted to gain under 4 meV more in the first or 8 meV in the second, and that gain is counted. One that runs out of steps may have up to 50 meV left. The size correction (after Kumagai and Oba) uses a static permittivity of 40 to 75 by axis.", "A limit is the Fermi level at which the first of these native defects costs nothing, and says nothing of whether a dopant dissolves or is shallow.", "The remaining notes are on the crystal's structure and ground state.", "With spin–orbit coupling a gap in r²SCAN is usually too narrow, so it needn't be nearer the real one than the gap without."], "caution": "The crystal's structure or ground state is in some doubt; see the notes after the results.", "structure": {"cell": {"a": 6.226, "c": 20.055}, "sites": [["Bi", "2a", 0, 0, 0], ["Ta", "2c", "1/3", "2/3", 0], ["Ta", "12l", 0.0266, 0.3341, 0.1564], ["O", "4g", 0, 0, 0.134], ["O", "4h", "1/3", "2/3", 0.1669], ["O", "6k", 0.0437, 0.2922, 0.25], ["O", "12l", 0.0991, 0.3832, 0.0571], ["O", "12l", 0.4209, 0.0875, 0.6537]], "relaxed_in": "r²SCAN", "starting_structure": "a measured one from the Crystallography Open Database"}, "values": {"host_band_gap_eV": 4.42, "p_type_limit_above_valence_band_eV": 1.61, "n_type_limit_below_conduction_band_eV": null, "growth_for_these_limits": "the best for each doping", "are_only_lower_bounds": true}, "ground_state": {"method": "r²SCAN", "program": "our DFT code", "energy_above_hull_meV_per_atom": 0, "magnetic_order": "none"}, "notes_on_the_results": {"notes": ["Aligned by the mean electrostatic potential, HSE06's valence-band top lies 0.55 eV below r²SCAN's, and its conduction-band bottom 0.30 eV above r²SCAN's, whose gap is 3.57 eV with the supercell's settings. These values leave out spin–orbit coupling, which narrows the ground state's gap by 0.31 eV. HSE06 can make a gap this wide too narrow, and both limits too hopeful. In our tests the limits were up to 0.7 eV too hopeful in main-group oxides and nitrides, and the gaps fell shortest in salts, while those of titanates and a tantalate were about right. The chemical potentials are bounded by the crystal's competing phases, calculated in our DFT code with r²SCAN at 0 K, and by O₂ at 1000 K and 1 bar, with free energies from CODATA and the NIST-JANAF tables. Any lower form of its own formula is ignored.", "p-type limit: 1.61 eV, counted from the valence-band top into the gap. With the Fermi level there, interstitial Bi (3+) costs nothing. This is in the growth that favours p-type doping most, with chemical potentials, counted from the elements at 0 K, of −2.36 eV for Bi, −8.07 eV for Ta and −1.10 eV for O, in equilibrium with O₂ gas at 1000 K and 1 bar and solid Ta₂O₅ (structure by analogy). The limit depends on how stable solid Ta₂O₅ really is, for which only a predicted structure was used.", "In that growth, with the Fermi level at the valence-band top, the formation energies, in the order in which the donors would pin it, are −4.82 eV for interstitial Bi (3+), −7.03 eV for interstitial Ta (5+), −2.78 eV for the O vacancy (2+), −6.93 eV for Bi on O (5+), −8.59 eV for Ta on O (7+), −2.02 eV for Ta on Bi (2+), −3.78 eV for Bi on O (4+, spin 1/2), −3.45 eV for interstitial Ta (4+, spin 1/2), −5.07 eV for Ta on O (6+, spin 1/2), −2.96 eV for Ta on O (5+), −1.40 eV for Bi on O (3+), 0.31 eV for Ta on O (4+, spin 1/2), 0.35 eV for the O vacancy (+, spin 1/2), 2.98 eV for Ta on O (3+), 2.04 eV for Bi on O (2+, spin 1/2), 1.52 eV for Ta on Bi (+, spin 1/2), 6.49 eV for O on Ta (3+, spin 1), 7.14 eV for O on Ta (2+, spin 1/2), 7.31 eV for Ta on O (2+, spin 1/2), 5.20 eV for Bi on O (+), 6.46 eV for O on Bi (+), 8.50 eV for O on Ta (+) and 10.50 eV for Ta on O (+). Interstitial Bi (3+) has 6 O at 2.37 to 2.40 Å.", "n-type limit: not settled, since a calculation gave no energy for interstitial O (2−), which might pin first. The structures that did settle put it at 1.04 eV or more, counted from the conduction-band bottom into the gap. With the Fermi level at that value, the Bi vacancy (3−) costs nothing. This is with chemical potentials, counted from the elements at 0 K, of 0.00 eV for Bi, −4.14 eV for Ta and −2.67 eV for O, in equilibrium with elemental Bi and solid Ta₂O₅ (structure by analogy).", "In that growth, with the Fermi level at the conduction-band bottom, the formation energies, in the order in which the acceptors would pin it, are −3.13 eV for the Bi vacancy (3−), −3.01 eV for the Ta vacancy (5−), −1.05 eV for Bi on Ta (2−), 0.08 eV for the Ta vacancy (4−, spin 1/2), 0.61 eV for O on Ta (5−), 1.16 eV for O on Bi (3−), 4.30 eV for O on Ta (7−), 3.56 eV for O on Bi (5−), 2.98 eV for O on Ta (4−, spin 1/2), 3.19 eV for Bi on O (3−), 1.44 eV for Bi on Ta (−, spin 1/2), 3.52 eV for O on Bi (2−, spin 1/2), 3.61 eV for Bi on O (2−, spin 1/2), 5.83 eV for O on Ta (3−), 9.10 eV for Ta on O (3−), 3.90 eV for Bi on O (−), 8.35 eV for O on Ta (2−, spin 1/2), 8.68 eV for Ta on O (2−, spin 1/2), 6.55 eV for O on Bi (−), 7.91 eV for Ta on O (−) and 11.67 eV for O on Ta (−, spin 1). Where a defect costs more at a greater charge, by these energies it never takes that charge with the Fermi level in the gap. Around the Bi vacancy (3−), its 8 nearest O (at first 2.43 to 2.69 Å away) move about 0.15 Å outwards.", "Interstitial Bi (5+), interstitial Bi (4+), O on Bi (3+) and O on Bi (2+) are left out, since each doesn't hold that charge here, and takes electrons from the valence band or from distant atoms. O on Ta (6−) is left out, since it doesn't hold that charge here, and gives electrons to the conduction band or to distant atoms. O on Bi (4−) is left out, since it gave no energy, so a limit may in truth lie deeper in the gap. Whether a defect holds a charge was tested only in PBEsol or r²SCAN, so a state that is left out might be held with the Fermi level between r²SCAN's band edge and HSE06's. One of the runs for each of Ta on O (5+) and O on Ta (5−) gave no usable energy, so a cheaper form may have been missed. A hole or an electron in a wide orbital that is made of a band's own states is taken to move with that band's edge from r²SCAN to HSE06. The formation energies above include that change, which is 1.10 eV for O on Bi (+), 0.30 eV for Ta on O (2+, spin 1/2) and 0.59 eV for Ta on O (3−).", "The remaining notes are on the crystal's structure and ground state.", "The ground state's band edges weren't searched for again with spin–orbit coupling, so its gap with that may be too wide.", "Without spin–orbit coupling, a wide gap in r²SCAN of an oxide of Bi is typically within about 10% of the measured edge of absorption."]}, "run_times": {"this_property": ["Our DFT code, r²SCAN single point (54 atoms, 32 k-points): 49 s on 4 vCPUs (AMD EPYC).", "Our DFT code, HSE06 single point with band energies (54 atoms, 9 k-points, bands at 1 k-point): 3.2 min on 16 vCPUs (AMD EPYC).", "Our DFT code, r²SCAN single point with band energies (54 atoms, 50 k-points, bands at 4 k-points): 45 s on 4 vCPUs (Intel Xeon 6975P-C).", "Our DFT code, r²SCAN DFPT Γ-point phonons, permittivity and Born charges with their ground state (54 atoms, 32 k-points, further k-points of its own for the field's response): 8.1 min on 16 vCPUs (AMD EPYC).", "pydefect, finite-size charge corrections, 174 runs: 2 to 5 s each on 4 vCPUs, summing to 8.1 min.", "Its runs, timed or not, include those on the perfect crystal, and any on an element, but not those behind its hull of competing phases."]}}